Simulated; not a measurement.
{"formula": "HfZrZn2Ga", "space_group": "Amm2", "property": "electric field gradients and quadrupole couplings", "method": {"name": "r²SCAN", "program": "dft", "known_error": "In our tests on 74 crystals, 83 quadrupole couplings of various elements lay typically 10% from the measured ones, and within 25% four times in five, though small ones can be far off."}, "notes": ["The gradients are for atoms at rest. Vzz is the tensor's principal value of largest size. A coupling is the size of eQVzz/h, for the isotope's tabulated quadrupole moment Q (Stone, IAEA, INDC(NDS)-0833, 2021). A site's number counts its element's sites in the structure's order.", "Spin–orbit coupling is left out, which can move the gradients at and beside Hf. In our tests it moved some heavy elements' by next to nothing, and Bi's in Bi₂Se₃ by over half."], "caution": "Some of these results are doubtful; see the notes after them.", "structure": {"cell": {"a": 3.13, "b": 4.206, "c": 13.139}, "sites": [["Hf", "2a", 0, 0, 0], ["Zr", "2a", 0, 0, 0.2331], ["Zn", "2b", 0.5, 0, 0.4177], ["Zn", "2b", 0.5, 0, 0.8182], ["Ga", "2b", 0.5, 0, 0.616]], "relaxed_in": "r²SCAN", "starting_structure": "a calculated one from the Open Quantum Materials Database"}, "values": {"sites": {"Hf": {"Vzz_1e21_V_per_m2": -19.0, "asymmetry": 0.25, "isotope": "177Hf", "quadrupole_coupling_size_MHz": 1548, "highest_NQR_line_MHz": 330}, "Zr": {"Vzz_1e21_V_per_m2": -7.11, "asymmetry": 0.28, "isotope": "91Zr", "quadrupole_coupling_size_MHz": 30.3, "highest_NQR_line_MHz": 8.95}, "Zn1": {"Vzz_1e21_V_per_m2": 3.77, "asymmetry": 0.84, "isotope": "67Zn", "quadrupole_coupling_size_MHz": 11.1, "highest_NQR_line_MHz": 3.02}, "Zn2": {"Vzz_1e21_V_per_m2": 3.12, "asymmetry": 0.97, "isotope": "67Zn", "quadrupole_coupling_size_MHz": 9.21, "highest_NQR_line_MHz": 2.45}, "Ga": {"Vzz_1e21_V_per_m2": 6.27, "asymmetry": 0.96, "Vzz_axis": "along a", "isotope": "69Ga", "quadrupole_coupling_size_MHz": 25.9, "highest_NQR_line_MHz": 14.8}}}, "ground_state": {"method": "r²SCAN", "program": "dft", "energy_above_hull_meV_per_atom": 72, "magnetic_order": "none"}, "notes_on_the_results": {"notes": ["By Löwdin's projections, Ga's p orbital along the axis of Vzz holds 0.77 electrons, and the two across it 1.00 each on average. These counts move charge from anions to cations, so they compare only between sites with like neighbours, and to about 0.03 electron. In our tests such counts followed large changes of a gradient, but not always those of about 10%.", "At Hf, Zr, Zn1 and Zn2, a coarser mesh of k-points may change the gradient by up to a quarter, or by 0.04 × 10²¹ V/m² where it is small.", "Where the asymmetry is near 1, Vzz's sign and axis say little."]}, "run_times": {"this_property": ["r²SCAN single point with electric field gradients (5 atoms, 4,480 k-points): 28 s on 16 vCPUs (AMD EPYC).", "r²SCAN single point with electric field gradients (5 atoms, 2,100 k-points): 35 s on 4 vCPUs (AMD EPYC).", "r²SCAN single point (5 atoms, 960 k-points): 39 s on 4 vCPUs (AMD EPYC).", "Together these used 12 vCPU-minutes."]}}